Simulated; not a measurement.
{"material": "amorphous SiO₂/largely crystalline HfO₂ with an oxide layer of 75% In and 25% La", "family": "dipole layers between amorphous silica and largely crystalline hafnia", "design": {"dopant": "La", "codopant": "In", "share": 75}, "added_cations_1e14_per_cm2": {"In": 5.44, "La": 1.81}, "method": "Learned potentials made this structure. NEP89 quenched the two films, and PET-MAD relaxed them, and then, with every mass set to 25 u, melted the middle of the stack at 5000 K, held it at 3200 K for 4.5 ps, cooled it to 1400 K in 9 ps and then to 100 K, and relaxed it. r²SCAN at 500 eV (PAW, Γ point, dipole correction) then relaxed it for up to 12 steps, towards 0.12 eV/Å. Atoms tagged 0 stayed where the potentials put them, and those tagged 2 moved as one body. The undoped stacks' and crystalline oxides' values were calculated beforehand in the DFT code, with the same PAW files. A threshold shift is the vacuum step of a blank, which is the same stack with a layer of HfO₂, less this stack's.", "check_against_measurements": "This method missed its check: for six elements, differences between mean shifts were 0.32 V off, where 0.25 was allowed and predicting no change gives 0.44. That supports a large change's direction, and not its size. The other quantities are unchecked. No measured shift was compared for In.", "limits": "There is no silicon channel, gate metal or fixed charge, and the layer was put at the interface by hand. The potentials have no explicit long-range electrostatics. PET-MAD's energies favour large dipoles more than r²SCAN's do, so it probably exaggerates differences between layers. The slab's free faces can set its gap. The melt's height is fixed by an assumed volume for each oxide, which the added thickness mostly repeats.", "note": "This is one small glass. Its step scatters from glass to glass by 0.6 to 1.2 V, depending on the layer, so only the mean of many is a prediction. A state's shares are as the DFT code divides it among the atoms, and another division would give other shares.", "zero_of_the_shifts": "The blank only adds HfO₂ to HfO₂, which should shift nothing, yet its vacuum step lies 0.26 ± 0.05 V from that of the stack with no layer, for an unknown cause. So the zero of these shifts is unsure by about that much, and those from the blank were mostly more negative than the measured ones. This layer's mean shift is negative from the blank and positive from the stack with no layer, so the calculation doesn't show which way it moves a threshold.", "threshold_shift_of_all_cells_V": {"mean": -0.252, "standard_error": 0.069, "cells": 127, "mean_from_the_stack_with_no_layer": 0.016}, "r2SCAN": {"vacuum_step_hafnia_less_silica_eV": -1.918, "slab_gap_eV": 3.204, "highest_filled_state_shares": {"O": 0.94, "Si": 0.02, "Hf": 0.02, "In": 0.02, "La": 0.01}, "lowest_empty_state_shares": {"O": 0.56, "Si": 0.01, "Hf": 0.06, "In": 0.35, "La": 0.02}, "threshold_shift_V": 0.425, "largest_force_left_eV_per_angstrom": 0.091, "dopants": {"In": {"effective_coordination_number": 4.78, "oxygen_bond_angstrom": 2.142, "share_of_its_oxygens_on_Si": 0.19, "share_of_its_oxygens_on_Hf": 0.67}, "La": {"effective_coordination_number": 4.96, "oxygen_bond_angstrom": 2.425, "share_of_its_oxygens_on_Si": 0.6, "share_of_its_oxygens_on_Hf": 0.3}}, "Si_O_Si_bridges": 44, "oxygens_on_one_Si": 8, "O_O_bonds": 0}, "HSE06_on_that_structure": {"vacuum_step_hafnia_less_silica_eV": -2.033, "slab_gap_eV": 4.253}, "structure_from_the_learned_potentials": {"cell_angstrom": [10.5, 10.5, 29.0], "elements": "O Si Si O O Si Si O O Si O O Si O O O O O Si O O O O O O O O O Si O O Si O O O Si Si O O O Si O O O Si O O Si O O Si Si Si O Si O O O O Si O O Si Si Si O Si Si O O O O Hf Hf O Hf Hf O O O Hf Hf O O O O O O O O O O Hf O O O Hf Hf Hf O O O O O O Hf O Hf O O O O O O O O O Hf Hf Hf O O O Hf O O O Hf O O Hf Hf Hf O O Hf O O Hf O O Hf O Hf O In O O O O In In In In O La O In O O O O O La", "tags": "10001011111010010011000010101010111011110000100001011100011010100010011012111211221212221212222112122111222112121122222121111112121121222211112211111111111111111111", "positions_angstrom": [[9.928, 0.109, 9.764], [2.773, 7.508, 6.081], [5.548, 6.995, 6.885], [3.584, 1.217, 7.826], [1.749, 0.794, 9.727], [3.217, 6.475, 8.591], [0.029, 4.305, 10.288], [2.245, 3.234, 12.723], [4.097, 0.22, 10.428], [4.388, 0.09, 12.044], [7.867, 2.704, 8.978], [2.497, 7.604, 7.68], [2.829, 2.147, 13.754], [8.548, 8.969, 5.923], [0.393, 4.509, 6.66], [8.964, 8.52, 14.077], [6.854, 7.806, 7.397], [10.115, 5.268, 9.022], [3.254, 1.293, 9.476], [4.551, 9.204, 12.866], [9.142, 8.653, 8.493], [6.147, 5.694, 6.123], [2.276, 0.732, 5.694], [8.913, 0.657, 7.46], [1.522, 4.622, 10.791], [10.33, 0.14, 5.316], [0.273, 1.058, 12.038], [8.212, 4.478, 7.367], [0.368, 1.231, 10.453], [4.796, 1.503, 5.544], [10.462, 2.726, 9.942], [2.027, 4.667, 6.613], [2.826, 6.784, 10.134], [8.015, 7.174, 17.652], [5.65, 2.41, 10.18], [0.05, 9.358, 8.914], [6.448, 3.493, 9.3], [3.179, 0.826, 12.868], [5.862, 0.762, 12.226], [2.283, 8.803, 14.547], [6.69, 4.342, 6.824], [7.545, 0.778, 5.2], [4.416, 7.71, 5.929], [2.776, 3.269, 6.204], [6.684, 1.5, 11.066], [5.593, 3.934, 7.966], [2.401, 5.958, 5.645], [9.656, 5.201, 7.475], [9.346, 6.672, 6.864], [7.639, 2.611, 11.816], [8.824, 0.057, 5.928], [2.867, 3.849, 11.334], [1.605, 7.506, 10.992], [0.864, 8.41, 9.886], [1.202, 10.078, 6.021], [2.55, 5.073, 8.101], [4.798, 6.534, 8.245], [0.513, 6.78, 11.931], [3.191, 2.781, 10.139], [6.364, 1.635, 5.957], [6.953, 4.695, 10.266], [6.475, 1.238, 7.539], [7.778, 4.234, 11.603], [3.366, 1.736, 6.31], [7.773, 1.135, 8.522], [0.888, 9.844, 7.611], [3.33, 8.221, 13.355], [8.456, 7.984, 7.189], [6.737, 3.186, 5.712], [4.218, 4.599, 11.755], [7.358, 0.467, 9.976], [1.851, 8.677, 5.428], [4.555, 3.262, 19.679], [4.671, 2.18, 23.374], [1.271, 6.882, 18.142], [8.058, 3.327, 19.709], [6.508, 5.976, 18.493], [2.92, 1.031, 23.799], [2.933, 9.825, 20.213], [6.234, 2.149, 19.784], [2.918, 10.097, 22.271], [6.423, 10.096, 22.27], [2.827, 4.597, 19.881], [4.67, 3.433, 21.793], [9.99, 9.788, 19.981], [6.423, 8.723, 23.74], [9.921, 8.722, 23.751], [8.182, 8.685, 21.788], [9.816, 7.261, 19.638], [2.918, 6.284, 23.8], [3.007, 6.907, 16.303], [4.671, 0.708, 21.984], [9.918, 4.842, 22.276], [8.17, 5.96, 21.98], [6.422, 1.031, 23.798], [2.939, 2.06, 20.08], [8.276, 8.615, 19.592], [4.67, 7.43, 23.371], [3.16, 5.942, 17.963], [1.162, 8.684, 21.788], [8.173, 3.435, 21.791], [7.981, 9.804, 17.752], [4.938, 4.564, 18.07], [9.605, 1.994, 16.148], [1.17, 0.711, 21.982], [2.917, 4.844, 22.278], [4.669, 5.958, 21.985], [1.222, 3.315, 19.619], [6.428, 4.669, 20.141], [6.422, 3.472, 23.746], [8.452, 1.635, 18.83], [8.172, 0.711, 21.979], [9.636, 4.511, 15.218], [3.069, 7.328, 19.745], [1.169, 3.433, 21.795], [2.916, 8.723, 23.739], [6.42, 6.282, 23.798], [8.172, 2.178, 23.373], [6.42, 4.844, 22.275], [4.699, 3.287, 16.323], [4.671, 8.683, 21.788], [10.453, 9.748, 16.187], [6.042, 4.516, 15.362], [6.452, 0.76, 18.338], [2.851, 4.124, 16.618], [1.127, 1.628, 18.384], [9.892, 4.139, 20.186], [8.172, 7.43, 23.371], [0.567, 4.245, 17.931], [9.916, 3.47, 23.749], [1.21, 8.295, 19.678], [2.914, 0.581, 18.662], [1.167, 7.431, 23.372], [4.307, 1.979, 17.956], [9.917, 6.279, 23.8], [9.921, 10.092, 22.273], [9.92, 1.027, 23.8], [1.168, 5.959, 21.984], [4.766, 8.478, 19.641], [4.735, 10.0, 18.255], [6.557, 9.917, 20.085], [1.501, 8.132, 16.386], [2.92, 3.473, 23.75], [1.169, 2.177, 23.377], [6.589, 7.376, 19.922], [8.688, 8.529, 16.102], [3.946, 6.794, 13.657], [7.285, 5.148, 12.849], [4.154, 2.681, 14.502], [1.771, 9.417, 18.004], [9.844, 5.928, 17.865], [5.204, 5.191, 13.472], [0.798, 3.325, 16.039], [8.03, 3.399, 16.017], [6.514, 2.087, 16.709], [0.405, 10.255, 13.791], [1.654, 1.766, 14.816], [9.897, 0.612, 17.711], [8.024, 4.507, 17.985], [4.916, 7.1, 18.064], [9.38, 4.582, 11.463], [10.326, 7.035, 15.99], [2.328, 8.496, 12.069], [9.569, 6.259, 13.58]]}, "structure_after_r2SCAN": {"cell_angstrom": [10.5, 10.5, 29.0], "elements": "O Si Si O O Si Si O O Si O O Si O O O O O Si O O O O O O O O O Si O O Si O O O Si Si O O O Si O O O Si O O Si O O Si Si Si O Si O O O O Si O O Si Si Si O Si Si O O O O Hf Hf O Hf Hf O O O Hf Hf O O O O O O O O O O Hf O O O Hf Hf Hf O O O O O O Hf O Hf O O O O O O O O O Hf Hf Hf O O O Hf O O O Hf O O Hf Hf Hf O O Hf O O Hf O O Hf O Hf O In O O O O In In In In O La O In O O O O O La", "tags": "10001011111010010011000010101010111011110000100001011100011010100010011012111211221212221212222112122111222112121122222121111112121121222211112211111111111111111111", "positions_angstrom": [[9.985, 0.109, 9.786], [2.773, 7.508, 6.081], [5.548, 6.995, 6.885], [3.584, 1.217, 7.826], [1.845, 0.698, 9.802], [3.217, 6.475, 8.591], [0.125, 4.267, 10.211], [2.425, 3.201, 12.662], [4.273, 0.179, 10.292], [4.564, 0.022, 11.893], [7.892, 2.698, 8.961], [2.497, 7.604, 7.68], [3.108, 2.079, 13.591], [8.548, 8.969, 5.923], [0.393, 4.509, 6.66], [9.198, 8.53, 13.858], [6.854, 7.806, 7.397], [10.115, 5.268, 9.022], [3.317, 1.241, 9.451], [4.74, 9.105, 12.638], [9.142, 8.653, 8.493], [6.147, 5.694, 6.123], [2.276, 0.732, 5.694], [8.913, 0.657, 7.46], [1.609, 4.578, 10.731], [10.33, 0.14, 5.316], [0.325, 1.21, 12.001], [8.212, 4.478, 7.367], [0.446, 1.246, 10.412], [4.796, 1.503, 5.544], [10.578, 2.707, 9.783], [2.027, 4.667, 6.613], [2.89, 6.787, 10.133], [8.339, 7.089, 17.383], [5.726, 2.436, 10.217], [0.05, 9.358, 8.914], [6.481, 3.505, 9.287], [3.344, 0.756, 12.687], [5.994, 0.731, 12.198], [2.554, 8.832, 14.392], [6.69, 4.342, 6.824], [7.545, 0.778, 5.2], [4.416, 7.71, 5.929], [2.776, 3.269, 6.204], [6.787, 1.52, 11.059], [5.593, 3.934, 7.966], [2.401, 5.958, 5.645], [9.656, 5.201, 7.475], [9.346, 6.672, 6.864], [7.739, 2.625, 11.809], [8.824, 0.057, 5.928], [2.972, 3.828, 11.245], [1.677, 7.531, 10.94], [0.854, 8.36, 9.847], [1.202, 10.078, 6.021], [2.55, 5.073, 8.101], [4.798, 6.534, 8.245], [0.689, 6.734, 11.907], [3.257, 2.735, 10.074], [6.364, 1.635, 5.957], [7.055, 4.708, 10.21], [6.475, 1.238, 7.539], [7.896, 4.237, 11.528], [3.366, 1.736, 6.31], [7.773, 1.135, 8.522], [0.888, 9.844, 7.611], [3.48, 8.204, 13.157], [8.456, 7.984, 7.189], [6.737, 3.186, 5.712], [4.337, 4.581, 11.596], [7.416, 0.463, 9.972], [1.851, 8.677, 5.428], [4.912, 3.158, 19.374], [5.044, 2.076, 23.057], [1.607, 6.756, 17.868], [8.417, 3.243, 19.4], [6.841, 5.878, 18.185], [3.293, 0.927, 23.481], [3.308, 9.727, 19.899], [6.598, 2.062, 19.473], [3.29, 9.993, 21.953], [6.796, 9.992, 21.952], [3.183, 4.493, 19.574], [5.043, 3.329, 21.475], [10.346, 9.709, 19.653], [6.796, 8.619, 23.422], [10.294, 8.618, 23.433], [8.554, 8.581, 21.47], [10.16, 7.175, 19.332], [3.291, 6.18, 23.482], [3.328, 6.84, 16.02], [5.044, 0.604, 21.666], [10.291, 4.738, 21.958], [8.543, 5.856, 21.662], [6.794, 0.927, 23.48], [3.307, 1.952, 19.779], [8.61, 8.511, 19.293], [5.043, 7.326, 23.054], [3.507, 5.847, 17.65], [1.535, 8.58, 21.47], [8.546, 3.331, 21.473], [8.277, 9.718, 17.487], [5.286, 4.466, 17.792], [9.958, 1.838, 15.846], [1.542, 0.607, 21.664], [3.29, 4.74, 21.96], [5.042, 5.854, 21.667], [1.588, 3.22, 19.315], [6.795, 4.575, 19.833], [6.795, 3.368, 23.428], [8.804, 1.555, 18.524], [8.545, 0.607, 21.661], [9.937, 4.414, 15.004], [3.423, 7.23, 19.447], [1.542, 3.329, 21.478], [3.289, 8.619, 23.421], [6.793, 6.178, 23.48], [8.545, 2.074, 23.055], [6.793, 4.74, 21.957], [5.034, 3.208, 16.039], [5.044, 8.579, 21.47], [10.745, 9.62, 15.998], [6.284, 4.522, 15.166], [6.783, 0.668, 18.035], [3.194, 4.056, 16.344], [1.489, 1.535, 18.094], [10.258, 4.057, 19.877], [8.545, 7.326, 23.053], [0.901, 4.135, 17.643], [10.289, 3.366, 23.431], [1.567, 8.187, 19.377], [3.273, 0.486, 18.353], [1.54, 7.327, 23.054], [4.669, 1.878, 17.657], [10.29, 6.175, 23.482], [10.293, 9.988, 21.955], [10.293, 0.923, 23.482], [1.541, 5.855, 21.666], [5.115, 8.378, 19.324], [5.094, 9.9, 17.945], [6.905, 9.826, 19.786], [1.793, 8.038, 16.125], [3.293, 3.369, 23.433], [1.542, 2.073, 23.06], [6.932, 7.275, 19.622], [8.953, 8.471, 15.862], [4.014, 6.736, 13.394], [7.416, 5.182, 12.746], [4.494, 2.625, 14.203], [2.134, 9.316, 17.718], [10.175, 5.82, 17.563], [5.33, 5.168, 13.304], [1.115, 3.23, 15.773], [8.384, 3.246, 15.747], [6.852, 1.994, 16.398], [0.592, 10.274, 13.648], [2.04, 1.65, 14.732], [10.256, 0.51, 17.479], [8.376, 4.411, 17.682], [5.262, 7.008, 17.757], [9.505, 4.517, 11.408], [10.605, 6.951, 15.726], [2.399, 8.582, 11.954], [9.687, 6.224, 13.439]]}, "run_times": ["melt and quench of 2 cells with the learned potential PET-MAD, 64 runs (164 atoms): 2,007 to 5,425 s each on 4 vCPUs (AMD EPYC, Intel Xeon).", "r²SCAN relaxation, 127 runs (164 atoms): 134 to 1,088 s each on 16 vCPUs (AMD EPYC, Intel Xeon).", "HSE06 single point, 4 runs (164 atoms): 428 to 749 s each on 16 vCPUs (AMD EPYC)."]}